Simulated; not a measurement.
{"material": "Si₀.₃₇₅Ge₀.₅₃₁₂₅Sn₀.₀₉₃₇₅/Si₀.₁₂₅Ge₀.₈₇₅ on Ge(001)", "family": "junctions of silicon, germanium and tin", "design": {"substrate": "Ge", "face": "001", "first": "Si0.375Ge0.53125Sn0.09375", "second": "Si0.125Ge0.875"}, "junction": "Si₀.₃₇₅Ge₀.₅₃₁₂₅Sn₀.₀₉₃₇₅/Si₀.₁₂₅Ge₀.₈₇₅ on Ge(001)", "substrate": "Ge", "face": "001", "method": "VASP. Each layer is strained to the substrate's lattice and relaxed in r²SCAN+rVV10. Its band edges are HSE06's, plus the shift that spin–orbit coupling gives the valence edge in r²SCAN. A superlattice of the two, relaxed in r²SCAN, lines them up. An alloy's conduction edge is the centre of its lowest unfolded valley. Its valence edge comes from the centre of its cell's three top levels, split again by the standard three-band formula, with its parents' calculated splitting under this strain and the cell's own strength of spin–orbit coupling.", "check_against_measurements": {"summary": "Against 19 measured junctions on (001), the barrier for holes missed by 0.10 eV on average, which passed narrowly. Most were measured by only one laboratory each, 17 have pure silicon as one side, and only three differ in tin, by up to 10%. The four barriers for electrons all join silicon to alloys with at most 35% germanium, so those in germanium-rich or tin alloys are unchecked, as are junctions of germanium with its tin alloys, the (110) face and the gaps.", "properties": {"barrier for holes": {"bar": "met", "least_change_taken_as_resolved": "0.2 eV"}, "barrier for electrons": {"bar": "missed, with only four measured junctions against the six needed, though those were 0.05 eV off on average", "least_change_taken_as_resolved": "0.2 eV"}}}, "limits": "The atoms are at rest and the interfaces abrupt. Each layer is taken as coherent and uniform, whether or not it could be grown so. This method's gaps are mostly too small, by up to about 0.3 eV in cubic III–V compounds, 0.5 in cubic II–VI ones and 0.9 in ZnO, so it can close a narrow gap that is really open. Against the centre of the top levels in cells of 256 atoms, in r²SCAN without spin–orbit coupling, an alloy's valence edge was mostly within 0.04 eV, but up to 0.12 too low in alloys of very unlike anions, whose highest, partly localised level lay up to 0.18 above it. The small cell also mixes the valleys, so the conduction edge can lie 0.3 eV above the cell's lowest level, and is then uncertain by about 0.1.", "definition": "A barrier is the step in energy that a carrier meets in passing from the first layer into the second, as the mean of the superlattice's two interfaces. For electrons it is the second layer's conduction edge less the first's, and for holes the first layer's valence edge less the second's.", "barriers_eV": {"HSE06": {"electrons": 0.091, "holes": -0.085}, "HSE06 with spin–orbit coupling": {"electrons": 0.091, "holes": -0.062}}, "alignment_as_calculated": "of type II, with electrons in the first layer and holes in the second, whose edges lie 0.72 eV apart, though its smaller barrier is near enough to zero for the method's error to change the type", "first_layer": {"material": "Si0.375Ge0.53125Sn0.09375", "cell": "one special quasirandom structure of 32 atoms", "unstrained_a_by_Vegards_law_A": 5.651, "mean_strain_in_plane_percent": -0.02, "strain_along_growth_axis_percent": -0.18, "mean_tensile_stress_in_plane_GPa": 0.1, "mean_bond_lengths_A": {"Ge–Ge": 2.455, "Ge–Sn": 2.571, "Si–Ge": 2.413, "Si–Si": 2.384, "Si–Sn": 2.531, "Sn–Sn": 2.696}, "band_gap_eV": {"HSE06": 0.875, "HSE06 with spin–orbit coupling": 0.783}, "HSE06_valleys_above_conduction_edge_eV": {"Δ": [0.08, 0.08, 0.0], "X": [0.16, 0.16, 0.07], "L": [0.23, 0.22, 0.15, 0.23], "Γ": [0.75]}, "splitting_of_top_two_valence_bands_from_its_parents_under_this_strain_eV": 0.002, "small_cells_own_highest_level_above_the_valence_edge_eV": 0.05, "structure_before_relaxing": {"cell_A": [[7.99, 0.0, 0.0], [0.0, 7.99, 0.0], [0.0, 0.0, 11.304]], "symbols": ["Ge", "Ge", "Sn", "Ge", "Si", "Si", "Si", "Ge", "Ge", "Si", "Ge", "Ge", "Ge", "Sn", "Ge", "Si", "Si", "Ge", "Ge", "Ge", "Si", "Ge", "Si", "Si", "Ge", "Ge", "Ge", "Si", "Sn", "Si", "Ge", "Si"], "positions_A": [[0.0, 0.0, 0.706], [1.998, 0.0, 2.119], [1.998, 1.998, 3.532], [0.0, 1.998, 4.945], [0.0, 0.0, 6.358], [1.998, 0.0, 7.771], [1.998, 1.998, 9.184], [0.0, 1.998, 10.597], [0.0, 3.995, 0.706], [1.998, 3.995, 2.119], [1.998, 5.993, 3.532], [0.0, 5.993, 4.945], [0.0, 3.995, 6.358], [1.998, 3.995, 7.771], [1.998, 5.993, 9.184], [0.0, 5.993, 10.597], [3.995, 0.0, 0.706], [5.993, 0.0, 2.119], [5.993, 1.998, 3.532], [3.995, 1.998, 4.945], [3.995, 0.0, 6.358], [5.993, 0.0, 7.771], [5.993, 1.998, 9.184], [3.995, 1.998, 10.597], [3.995, 3.995, 0.706], [5.993, 3.995, 2.119], [5.993, 5.993, 3.532], [3.995, 5.993, 4.945], [3.995, 3.995, 6.358], [5.993, 3.995, 7.771], [5.993, 5.993, 9.184], [3.995, 5.993, 10.597]]}, "structure_after_relaxing": {"cell_A": [[7.99, 0.0, 0.0], [0.0, 7.99, 0.0], [0.0, 0.0, 11.282]], "symbols": ["Ge", "Ge", "Sn", "Ge", "Si", "Si", "Si", "Ge", "Ge", "Si", "Ge", "Ge", "Ge", "Sn", "Ge", "Si", "Si", "Ge", "Ge", "Ge", "Si", "Ge", "Si", "Si", "Ge", "Ge", "Ge", "Si", "Sn", "Si", "Ge", "Si"], "positions_A": [[-0.033, -0.04, 0.669], [2.02, -0.081, 1.972], [1.98, 2.006, 3.483], [-0.097, 1.954, 5.022], [0.01, -0.007, 6.415], [2.004, 0.014, 7.756], [2.025, 1.852, 9.248], [-0.004, 1.962, 10.563], [0.019, 4.035, 0.672], [2.008, 4.095, 2.034], [2.012, 6.003, 3.496], [-0.018, 6.04, 4.949], [-0.133, 4.006, 6.349], [1.925, 3.976, 7.873], [1.997, 6.134, 9.278], [-0.018, 6.022, 10.583], [4.032, -0.008, 0.64], [5.974, -0.002, 2.052], [6.005, 1.951, 3.491], [4.086, 1.857, 4.945], [3.982, -0.042, 6.379], [5.986, -0.006, 7.769], [5.979, 1.992, 9.182], [4.01, 1.953, 10.563], [3.98, 4.005, 0.644], [5.985, 4.004, 2.113], [5.967, 6.048, 3.511], [3.996, 6.125, 4.871], [4.112, 4.033, 6.296], [6.056, 3.983, 7.891], [6.008, 5.984, 9.211], [4.027, 6.034, 10.587]]}}, "second_layer": {"material": "Si0.125Ge0.875", "cell": "one special quasirandom structure of 32 atoms", "unstrained_a_by_Vegards_law_A": 5.623, "mean_strain_in_plane_percent": 0.48, "strain_along_growth_axis_percent": -0.44, "mean_tensile_stress_in_plane_GPa": 0.8, "mean_bond_lengths_A": {"Ge–Ge": 2.449, "Si–Ge": 2.41, "Si–Si": 2.374}, "band_gap_eV": {"HSE06": 0.88, "HSE06 with spin–orbit coupling": 0.811}, "HSE06_valleys_above_conduction_edge_eV": {"L": [0.02, 0.0, 0.01, 0.01], "Δ": [0.16, 0.15, 0.05], "X": [0.3, 0.26, 0.2], "Γ": [0.28]}, "splitting_of_top_two_valence_bands_from_its_parents_under_this_strain_eV": 0.045, "small_cells_own_highest_level_above_the_valence_edge_eV": 0.003, "structure_before_relaxing": {"cell_A": [[7.99, 0.0, 0.0], [0.0, 7.99, 0.0], [0.0, 0.0, 11.195]], "symbols": ["Si", "Si", "Ge", "Ge", "Ge", "Ge", "Ge", "Ge", "Ge", "Ge", "Ge", "Ge", "Ge", "Ge", "Ge", "Ge", "Ge", "Ge", "Ge", "Si", "Ge", "Ge", "Ge", "Si", "Ge", "Ge", "Ge", "Ge", "Ge", "Ge", "Ge", "Ge"], "positions_A": [[0.0, 0.0, 0.7], [1.998, 0.0, 2.099], [1.998, 1.998, 3.499], [0.0, 1.998, 4.898], [0.0, 0.0, 6.297], [1.998, 0.0, 7.697], [1.998, 1.998, 9.096], [0.0, 1.998, 10.496], [0.0, 3.995, 0.7], [1.998, 3.995, 2.099], [1.998, 5.993, 3.499], [0.0, 5.993, 4.898], [0.0, 3.995, 6.297], [1.998, 3.995, 7.697], [1.998, 5.993, 9.096], [0.0, 5.993, 10.496], [3.995, 0.0, 0.7], [5.993, 0.0, 2.099], [5.993, 1.998, 3.499], [3.995, 1.998, 4.898], [3.995, 0.0, 6.297], [5.993, 0.0, 7.697], [5.993, 1.998, 9.096], [3.995, 1.998, 10.496], [3.995, 3.995, 0.7], [5.993, 3.995, 2.099], [5.993, 5.993, 3.499], [3.995, 5.993, 4.898], [3.995, 3.995, 6.297], [5.993, 3.995, 7.697], [5.993, 5.993, 9.096], [3.995, 5.993, 10.496]]}, "structure_after_relaxing": {"cell_A": [[7.99, 0.0, 0.0], [0.0, 7.99, 0.0], [0.0, 0.0, 11.196]], "symbols": ["Si", "Si", "Ge", "Ge", "Ge", "Ge", "Ge", "Ge", "Ge", "Ge", "Ge", "Ge", "Ge", "Ge", "Ge", "Ge", "Ge", "Ge", "Ge", "Si", "Ge", "Ge", "Ge", "Si", "Ge", "Ge", "Ge", "Ge", "Ge", "Ge", "Ge", "Ge"], "positions_A": [[0.027, 0.006, 0.728], [1.979, 0.009, 2.077], [2.021, 1.966, 3.492], [0.004, 1.994, 4.892], [-0.0, 0.005, 6.305], [2.007, 0.009, 7.698], [2.022, 1.993, 9.127], [0.005, 1.966, 10.526], [0.0, 3.99, 0.707], [2.006, 3.987, 2.099], [1.997, 6.024, 3.462], [0.004, 5.997, 4.892], [0.004, 3.99, 6.299], [2.002, 3.986, 7.704], [1.999, 5.996, 9.097], [0.006, 6.024, 10.526], [3.968, 0.027, 0.7], [6.013, 0.009, 2.076], [5.969, 1.992, 3.516], [3.99, 1.989, 4.885], [3.995, 0.028, 6.274], [5.983, 0.009, 7.698], [5.97, 1.988, 9.133], [3.992, 1.992, 10.504], [3.994, 3.968, 0.676], [5.984, 3.986, 2.1], [5.992, 5.998, 3.486], [3.99, 6.002, 4.884], [3.99, 3.968, 6.268], [5.987, 3.986, 7.704], [5.993, 6.001, 9.103], [3.992, 5.998, 10.503]]}}, "superlattice_before_relaxing": {"cell_A": [[7.99, 0.0, 0.0], [0.0, 7.99, 0.0], [0.0, 0.0, 33.717]], "symbols": ["Ge", "Ge", "Sn", "Ge", "Si", "Si", "Si", "Ge", "Ge", "Si", "Ge", "Ge", "Ge", "Sn", "Ge", "Si", "Si", "Ge", "Ge", "Ge", "Si", "Ge", "Si", "Si", "Ge", "Ge", "Ge", "Si", "Sn", "Si", "Ge", "Si", "Ge", "Ge", "Sn", "Ge", "Ge", "Si", "Ge", "Ge", "Si", "Ge", "Ge", "Ge", "Ge", "Ge", "Ge", "Si", "Si", "Si", "Ge", "Ge", "Ge", "Ge", "Ge", "Ge", "Ge", "Ge", "Ge", "Ge", "Ge", "Ge", "Ge", "Ge", "Ge", "Ge", "Ge", "Si", "Ge", "Ge", "Ge", "Si", "Ge", "Ge", "Ge", "Ge", "Ge", "Ge", "Ge", "Ge", "Si", "Si", "Ge", "Ge", "Ge", "Ge", "Ge", "Ge", "Ge", "Ge", "Ge", "Si", "Ge", "Ge", "Ge", "Ge"], "positions_A": [[7.958, 7.95, 0.669], [2.02, 7.909, 1.972], [1.98, 2.006, 3.483], [7.893, 1.954, 5.022], [0.01, 7.983, 6.415], [2.004, 0.014, 7.756], [2.025, 1.852, 9.248], [7.986, 1.962, 10.563], [0.019, 4.035, 0.672], [2.008, 4.095, 2.034], [2.012, 6.003, 3.496], [7.972, 6.04, 4.949], [7.857, 4.006, 6.349], [1.925, 3.976, 7.873], [1.997, 6.134, 9.278], [7.972, 6.022, 10.583], [4.032, 7.982, 0.64], [5.974, 7.988, 2.052], [6.005, 1.951, 3.491], [4.086, 1.857, 4.945], [3.982, 7.949, 6.379], [5.986, 7.985, 7.769], [5.979, 1.992, 9.182], [4.01, 1.953, 10.563], [3.98, 4.005, 0.644], [5.985, 4.004, 2.113], [5.967, 6.048, 3.511], [3.996, 6.125, 4.871], [4.112, 4.033, 6.296], [6.056, 3.983, 7.891], [6.008, 5.984, 9.211], [4.027, 6.034, 10.587], [7.958, 7.95, 11.95], [2.02, 7.909, 13.254], [1.98, 2.006, 14.764], [7.893, 1.954, 16.304], [0.019, 4.035, 11.954], [2.008, 4.095, 13.316], [2.012, 6.003, 14.778], [7.972, 6.04, 16.231], [4.032, 7.982, 11.921], [5.974, 7.988, 13.334], [6.005, 1.951, 14.772], [4.086, 1.857, 16.226], [3.98, 4.005, 11.925], [5.985, 4.004, 13.395], [5.967, 6.048, 14.792], [3.996, 6.125, 16.153], [0.027, 0.006, 17.65], [1.979, 0.009, 19.0], [2.021, 1.966, 20.414], [0.004, 1.994, 21.814], [7.99, 0.005, 23.227], [2.007, 0.009, 24.62], [2.022, 1.993, 26.05], [0.005, 1.966, 27.449], [0.0, 3.99, 17.629], [2.006, 3.987, 19.022], [1.997, 6.024, 20.385], [0.004, 5.997, 21.815], [0.004, 3.99, 23.222], [2.002, 3.986, 24.626], [1.999, 5.996, 26.019], [0.006, 6.024, 27.449], [3.968, 0.027, 17.623], [6.013, 0.009, 18.999], [5.969, 1.992, 20.438], [3.99, 1.989, 21.807], [3.995, 0.028, 23.196], [5.983, 0.009, 24.62], [5.97, 1.988, 26.056], [3.992, 1.992, 27.426], [3.994, 3.968, 17.599], [5.984, 3.986, 19.022], [5.992, 5.998, 20.408], [3.99, 6.002, 21.807], [3.99, 3.968, 23.19], [5.987, 3.986, 24.627], [5.993, 6.001, 26.026], [3.992, 5.998, 27.425], [0.027, 0.006, 28.847], [1.979, 0.009, 30.196], [2.021, 1.966, 31.61], [0.004, 1.994, 33.011], [0.0, 3.99, 28.825], [2.006, 3.987, 30.218], [1.997, 6.024, 31.581], [0.004, 5.997, 33.011], [3.968, 0.027, 28.819], [6.013, 0.009, 30.195], [5.969, 1.992, 31.635], [3.99, 1.989, 33.004], [3.994, 3.968, 28.795], [5.984, 3.986, 30.219], [5.992, 5.998, 31.605], [3.99, 6.002, 33.003]]}, "superlattice_after_relaxing": {"cell_A": [[7.99, 0.0, 0.0], [0.0, 7.99, 0.0], [0.0, 0.0, 33.717]], "symbols": ["Ge", "Ge", "Sn", "Ge", "Si", "Si", "Si", "Ge", "Ge", "Si", "Ge", "Ge", "Ge", "Sn", "Ge", "Si", "Si", "Ge", "Ge", "Ge", "Si", "Ge", "Si", "Si", "Ge", "Ge", "Ge", "Si", "Sn", "Si", "Ge", "Si", "Ge", "Ge", "Sn", "Ge", "Ge", "Si", "Ge", "Ge", "Si", "Ge", "Ge", "Ge", "Ge", "Ge", "Ge", "Si", "Si", "Si", "Ge", "Ge", "Ge", "Ge", "Ge", "Ge", "Ge", "Ge", "Ge", "Ge", "Ge", "Ge", "Ge", "Ge", "Ge", "Ge", "Ge", "Si", "Ge", "Ge", "Ge", "Si", "Ge", "Ge", "Ge", "Ge", "Ge", "Ge", "Ge", "Ge", "Si", "Si", "Ge", "Ge", "Ge", "Ge", "Ge", "Ge", "Ge", "Ge", "Ge", "Si", "Ge", "Ge", "Ge", "Ge"], "positions_A": [[7.982, 7.966, 0.625], [2.003, 7.912, 1.992], [1.972, 2.011, 3.502], [7.887, 1.954, 5.037], [0.009, 7.987, 6.428], [2.003, 0.014, 7.764], [2.023, 1.844, 9.26], [7.982, 1.943, 10.575], [0.011, 4.037, 0.729], [2.006, 4.108, 2.068], [2.008, 6.013, 3.522], [7.966, 6.049, 4.964], [7.853, 4.01, 6.36], [1.923, 3.976, 7.888], [1.995, 6.141, 9.291], [7.967, 6.035, 10.596], [3.995, 8.006, 0.65], [5.981, 7.993, 2.017], [6.006, 1.94, 3.496], [4.085, 1.855, 4.953], [3.98, 7.953, 6.392], [5.984, 7.987, 7.774], [5.981, 1.988, 9.187], [4.016, 1.945, 10.563], [3.976, 3.999, 0.689], [5.976, 4.011, 2.151], [5.966, 6.069, 3.515], [3.998, 6.137, 4.884], [4.113, 4.036, 6.305], [6.057, 3.984, 7.904], [6.01, 5.99, 9.216], [4.033, 6.035, 10.589], [7.946, 7.946, 12.004], [2.049, 7.899, 13.264], [2.001, 2.014, 14.745], [7.919, 1.96, 16.277], [0.02, 4.03, 11.928], [2.004, 4.082, 13.278], [2.038, 5.967, 14.752], [8.008, 6.017, 16.19], [4.046, 7.978, 11.927], [5.947, 7.983, 13.403], [5.991, 1.995, 14.801], [4.069, 2.0, 16.269], [3.984, 3.999, 11.91], [5.994, 3.995, 13.364], [5.962, 5.986, 14.814], [3.987, 5.978, 16.181], [0.017, -0.021, 17.628], [1.98, -0.007, 18.971], [2.027, 1.96, 20.38], [0.004, 1.989, 21.781], [7.994, 0.014, 23.218], [2.006, 0.015, 24.613], [2.021, 1.992, 26.044], [0.006, 1.968, 27.443], [-0.011, 4.006, 17.613], [2.003, 3.994, 19.0], [1.989, 6.022, 20.376], [0.015, 5.995, 21.829], [0.008, 3.977, 23.212], [2.003, 3.98, 24.62], [1.996, 5.999, 26.011], [0.003, 6.026, 27.448], [3.979, -0.056, 17.602], [6.014, -0.034, 18.993], [5.964, 1.985, 20.399], [3.992, 1.986, 21.785], [3.992, 0.031, 23.186], [5.985, 0.012, 24.608], [5.97, 1.988, 26.047], [3.99, 1.99, 27.412], [4.011, 4.039, 17.603], [5.991, 4.021, 19.031], [6.002, 5.998, 20.444], [3.98, 6.001, 21.805], [3.988, 3.962, 23.179], [5.988, 3.983, 24.615], [5.995, 6.003, 26.014], [3.993, 6.004, 27.417], [0.026, 0.013, 28.845], [1.979, 0.016, 30.197], [2.024, 1.976, 31.617], [0.012, 2.025, 33.025], [0.001, 3.988, 28.826], [2.017, 3.987, 30.209], [2.009, 6.023, 31.57], [-0.015, 5.978, 32.949], [3.967, 0.037, 28.817], [6.012, 0.028, 30.197], [5.962, 2.007, 31.659], [3.978, 1.98, 33.041], [3.991, 3.963, 28.772], [5.97, 3.976, 30.202], [5.977, 5.993, 31.563], [4.007, 6.029, 32.997]]}, "run_times": ["r²SCAN+rVV10 relaxation of a strained layer in VASP, 2 runs (32 atoms): 1,949 to 2,855 s each on 16 vCPUs (AMD EPYC).", "r²SCAN and HSE06 levels of a strained layer in VASP, 2 runs (32 atoms): 2,419 to 2,875 s each on 16 vCPUs (AMD EPYC, Intel Xeon).", "r²SCAN levels of a strained layer, without and with spin–orbit coupling, in VASP, 2 runs (32 atoms): 503 to 1,205 s each on 16 vCPUs (AMD EPYC).", "r²SCAN relaxation of the superlattice in VASP (96 atoms): 1,978 s on 60 vCPUs (AMD EPYC)."]}